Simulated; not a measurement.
{"formula": "CuGa2Te4", "space_group": "P-42m", "property": "relaxed structure and formation energy", "method": {"name": "r²SCAN+rVV10", "program": "dft"}, "notes": ["A learned potential took the relaxation's first steps, and DFT finished it. No distortion of lower symmetry was looked for, except any that an order of spins or orbitals brings, so the crystal may be unstable against one.", "The values with spin–orbit coupling rest on a further run, with no atom moved. All the others leave it out.", "The hull is built from a list of measured and predicted phases of these elements, in the same method. Most of those were relaxed by a learned potential and then loosely by DFT, which in a few left the potential's cell as it was.", "In our tests the cohesive energies of 22 transition metals missed by 0.4 eV per atom on average, and a compound carries its elements' errors in proportion.", "The states at the Fermi level are averaged over about 0.1 eV.", "The formation energy is relative to fcc Cu, α-Ga and trigonal Te."], "structure": {"cell": {"a": 5.719, "c": 6.178}, "sites": [["Cu", "1a", 0, 0, 0], ["Ga", "2f", 0.5, 0, 0.5], ["Te", "4n", 0.2627, 0.2627, 0.2312]], "relaxed_in": "r²SCAN+rVV10", "before_relaxation": {"source": "a calculated one from the Alexandria database", "space_group": "P-42m", "cell": {"a": 5.812, "c": 6.261}, "sites": [["Cu", "1a", 0, 0, 0], ["Ga", "2f", 0.5, 0, 0.5], ["Te", "4n", 0.2626, 0.2626, 0.2305]]}}, "values": {"formation_energy_eV_per_atom": -0.282, "energy_above_hull_meV_per_atom": 42, "cohesive_energy_eV_per_atom": 3.17, "band_gap_eV": 0.0, "states_at_fermi_level_per_eV_per_atom": 0.5, "unenhanced_sommerfeld_coefficient_mJ_per_K2_per_mol_of_atoms": 1.18, "density_g_per_cm3": 5.86, "volume_Å3_per_atom": 28.86, "magnetic_order": "none", "formation_energy_with_spin_orbit_eV_per_atom": -0.281, "band_gap_with_spin_orbit_eV": 0.0, "states_at_fermi_level_with_spin_orbit_per_eV_per_atom": 0.46, "dimensions_of_bonding": 3, "is_polar": false, "nearest_neighbours_Å": {"Cu–Te": 2.56, "Ga–Te": 2.62}, "neighbours": {"Cu": "4 Te at 2.56 Å [CuTe₄ tetrahedron]", "Ga": "4 Te at 2.62 Å [GaTe₄ tetrahedron, angles 101 to 118°]", "Te": "1 Cu at 2.56 Å and 2 Ga at 2.62 Å"}, "lowest_mixture_of_other_formulas": [{"formula": "CuGaTe2", "space_group": "I-42d", "share_of_atoms": 0.5, "formation_energy_eV_per_atom": -0.32, "structure_is_from": "the Materials Project"}, {"formula": "Ga2Te5", "space_group": "I4/m", "share_of_atoms": 0.25, "formation_energy_eV_per_atom": -0.288, "structure_is_from": "the Materials Project"}, {"formula": "CuGa5Te8", "space_group": "C2", "share_of_atoms": 0.25, "formation_energy_eV_per_atom": -0.369, "structure_is_by_analogy": true}], "energy_above_that_mixture_meV_per_atom": 42}, "notes_on_the_results": {"notes": ["Through its 4 Te, Cu shares corners with 8 Ga. Through its 4 Te, Ga shares corners with 4 Cu and 4 Ga (Ga–Te–Ga 101°).", "Another structure of this formula, one from Alexandria in space group I-42m, lies 3 meV per atom below the crystal, which counts as a tie, and has nearly the same volume.", "No lower state came from starting with parallel or opposed spins."], "on_the_method": {"known_error": "On compounds with a large volume per atom in our tests, it missed measured formation enthalpies by 0.06 eV per atom and volumes by 1.7% on average. Its competing phases and elements may have used any of our builds. Put on one zero, their energies agreed within 0.13 meV per atom in nine of ten, but about one magnetic run in fifty ended in another state."}}, "run_times": {"relaxation_and_ground_state": ["The learned potential PET-MAD, first guess at the structure, which DFT may not use (7 atoms): 9 s on 4 vCPUs (Intel Xeon).", "r²SCAN+rVV10 single point, 11 runs: from 6 s (7 atoms, 144 k-points, light settings) to 27 s (14 atoms, 72 k-points, spin-polarised, light settings) on 4 vCPUs (AMD EPYC), summing to 2.5 min.", "r²SCAN+rVV10 single point (14 atoms, 96 k-points, spin-polarised, light settings): 12 s on 16 vCPUs (AMD EPYC).", "r²SCAN+rVV10 relaxation, 2 runs (7 atoms): 10 s (192 k-points, 6 steps) and 14 s (432 k-points, 4 steps) on 16 vCPUs (AMD EPYC).", "r²SCAN+rVV10 single point with band energies (7 atoms, 250 k-points, bands at 125 k-points): 12 s on 16 vCPUs (AMD EPYC).", "r²SCAN+rVV10 single point with density of states (7 atoms, 5×5×5 k-mesh, 10×10×10 k-mesh for the density of states): 22 s on 4 vCPUs (AMD EPYC).", "r²SCAN+rVV10+SOC single point with density of states (7 atoms, 5×5×5 k-mesh, 10×10×10 k-mesh for the density of states): 22 s on 16 vCPUs (AMD EPYC).", "Together these used 31 vCPU-minutes."]}}